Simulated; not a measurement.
{"formula": "SrGaSn", "space_group": "P6_3/mmc", "property": "phonon-limited electrical resistivity", "method": {"name": "Harmonic phonons and their coupling to the electrons by linear response in PBEsol, with spin–orbit coupling, and then the Boltzmann equation, whose result our own script scales to the converged plasma energy", "program": "dft", "known_error": "In our tests on 16 heavy metals it gave 0.6 to 1.3 times the measured resistivities, and typically 0.85 times."}, "notes": ["The mesh of phonons stands for a supercell 14 Å wide. The electrons' smearing of 0.4 eV, with which the phonons were calculated, can hide a weak charge-density wave. For the sums over the Fermi surface, the phonons and their coupling were interpolated onto a much denser mesh.", "The resistivity that is given without an axis is the inverse of the conductivity's mean over directions, the mean free path is a mean too, and the plasma energy a root mean square.", "The wire is a square one along the best of three directions at right angles, whose walls scatter every electron diffusely. Wires in other directions may differ: in our two tests on cubic metals, they gave up to 7% more in NiAl, and about twice as much in ReO₃.", "In our tests on 19 superconductors, which were without spin–orbit coupling, λ in PBEsol missed the value inferred from experiment by a factor of 1.4 on average.", "It's in PBEsol since we don't run r²SCAN's linear response with spin–orbit coupling."], "caution": "Some of these results are doubtful; see the notes after them.", "structure": {"cell": {"a": 4.56, "c": 18.935}, "sites": [["Sr", "2a", 0, 0, 0], ["Sr", "2b", 0, 0, 0.25], ["Ga", "4f", "1/3", "2/3", 0.1607], ["Sn", "4f", "1/3", "2/3", 0.6164]], "relaxed_in": "r²SCAN", "starting_structure": "a measured one from the Crystallography Open Database"}, "values": {"resistivity_300K_microohm_cm": 56, "resistivity_by_axis_300K_microohm_cm": {"a": 55, "c": 57}, "resistivity_rise_300K_percent_per_K": 0.35, "resistivity_77K_microohm_cm": 11, "resistivity_of_8nm_wire_along_best_of_three_axes_300K_microohm_cm": 120, "current_weighted_mean_free_path_300K_nm": 12, "drude_lifetime_300K_fs": 22, "electronic_thermal_conductivity_by_wiedemann_franz_300K_W_per_m_K": 13, "plasma_energy_eV": 2.0, "plasma_energy_by_axis_eV": {"a": 2.0, "c": 2.0}, "root_mean_square_fermi_speed_1e6_m_per_s": 0.49, "states_of_both_spins_at_fermi_level_per_eV_per_atom": 0.18, "electron_phonon_coupling_lambda": 0.19, "transport_electron_phonon_coupling": 0.2, "phonon_energy_below_which_half_of_the_transport_coupling_lies_meV": 12, "phonon_energy_below_which_half_of_the_resistivity_at_77K_lies_meV": 9.2}, "ground_state": {"method": "r²SCAN", "program": "dft", "energy_above_hull_meV_per_atom": 0, "magnetic_order": "none"}, "notes_on_the_results": {"notes": ["The values aren't for the structure given, but for the one to which it relaxes again in PBEsol without spin–orbit coupling, where its volume is 3.5% smaller and its cell's proportions change by 4%.", "In μΩ cm, the resistivity is 1207 times the transport coupling, λ_tr, over the square of the plasma energy in eV, times 0.98 for how fully 300 K excites the phonons, and times 0.98 for the rest: the current favours the states that scatter least, and the bands change within kT of the Fermi level. The rise with temperature and the value at 77 K are by Ziman's formula, which at 77 K lay 10 to 80% above the full Boltzmann equation in our tests.", "The mean free path isn't scaled to the converged plasma energy, and its convergence with the mesh for the Fermi surface wasn't checked. With an eighth of the points on the mesh for the Fermi surface, the resistivity comes out 2% higher, and changes by up to 3% along single directions, and the wire's differs by 1%. The full mesh's density of states is within 3% of the converged one. The phonons' own mesh wasn't refined. The phonons were calculated directly at none of the wavevectors that would double the primitive cell, so an instability there could be missed."]}, "run_times": {"this_property": ["PBEsol single point, 2 runs (12 atoms): 6 s (50 k-points) and 12 s (363 k-points) on 4 vCPUs (AMD EPYC).", "PBEsol relaxation (12 atoms, 128 k-points, 6 steps): 14 s on 4 vCPUs (AMD EPYC).", "PBEsol+SOC DFPT electron–phonon coupling with its ground state, Boltzmann resistivity and Eliashberg equations (12 atoms, 72 k-points, 9-point q-mesh, 1,944-point fine k- and q-mesh): 97 min on 60 vCPUs (Intel Xeon).", "Together these used 97 vCPU-hours."]}}